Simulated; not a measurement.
{"formula": "Ti2Fe2Rh2InGa", "space_group": "P-4m2", "property": "magnetic ground state among collinear orders", "method": {"name": "r²SCAN", "program": "dft", "known_error": "On metals of V to Ni other than oxides and halides in our tests, it told rightly whether a magnet has a net moment or is an antiferromagnet in 82 of 96, made strong magnets' net moments 14% too large on average, and gave moments to 13 of 22 that have no magnetic order. Its competing phases and elements may have used any of our builds. Put on one zero, their energies agreed within 0.13 meV per atom in nine of ten, but about one magnetic run in fifty ended in another state."}, "notes": ["The moments are spins alone, and a site's is that within a sphere whose radius is about 0.4 of its atom's shortest bond.", "r²SCAN puts the magnetic metals Cr, Fe and Co too low in energy beside many of their compounds, so one that has been made can seem unstable, most of all where that element is among its competing phases.", "Plain r²SCAN's moments in the antiferromagnetic metals that we tested were about right where the measured ones are large, but 1 to 2 μB too high where those are about 2 μB or less. Plain r²SCAN also gives moments, small or large, to many metals that have no magnetic order."], "caution": "Some of these results are doubtful; see the notes after them.", "values": {"magnetic_order": "antiferromagnetic", "kind_of_order_is_decided_in_this_method": true, "net_moment_μB_per_formula_unit": 0.0, "site_moments_μB": {"Fe": [2.55, -2.55], "Rh": [0.15, -0.15]}, "list_of_orders": [{"order": "the ground state's order (spins opposed in all of the Fe–Fe pairs at 4.24 Å and all at 4.43 Å)", "energy_meV_per_magnetic_atom": -124}, {"order": "spins opposed in half of the Fe–Fe pairs at 4.24 Å and half at 4.43 Å", "energy_meV_per_magnetic_atom": -71}, {"order": "spins opposed in none of the Fe–Fe pairs at 4.24 Å and all at 4.43 Å", "energy_meV_per_magnetic_atom": -60}, {"order": "parallel spins on Fe with Ti1 and Ti2 opposed", "energy_meV_per_magnetic_atom": 0}]}, "structure": {"cell": {"a": 4.361, "c": 6.084}, "sites": [["Ti", "1a", 0, 0, 0], ["Ti", "1c", 0.5, 0.5, 0.5], ["Fe", "2g", 0, 0.5, 0.2613], ["Rh", "2g", 0, 0.5, 0.7321], ["In", "1b", 0.5, 0.5, 0], ["Ga", "1d", 0, 0, 0.5]], "relaxed_in": "r²SCAN", "starting_structure": "a calculated one from the Open Quantum Materials Database"}, "ground_state": {"method": "r²SCAN", "program": "dft", "energy_above_hull_meV_per_atom": 97}, "notes_on_the_results": {"notes": ["By their coarse meshes of k-points, the list's energies can be several meV off.", "Spins are opposed in all of the Fe–Fe pairs at 4.24 Å and in none at 4.36 Å. The spins form alternating (001) layers, 2.9 to 3.2 Å apart.", "This is the lowest state found from 26 collinear starts. The list's distances and energies, per Fe, are from rougher runs with fewer k-points, on one structure close to the final one. With the two compared states relaxed and with the full k-points, this state lies 125 meV per Fe below the state whose large Fe spins are parallel."]}}